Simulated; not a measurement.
{"formula": "C36H26S4", "space_group": "P-1", "property": "relaxed structure and formation energy", "method": {"name": "r²SCAN+rVV10", "program": "dft", "known_error": "On molecular and organic crystals with hydrogen in our tests, none with a Hubbard U, it put 14 formation energies 0.1 eV per atom below their measured enthalpies, and made volumes 5% too small, on average. Its competing phases and elements may have used any of our builds. Put on one zero, their energies agreed within 0.13 meV per atom in nine of ten, but about one magnetic run in fifty ended in another state."}, "notes": ["The hull is built from a list of measured and predicted phases of these elements, in the same method. Most of those were relaxed by a learned potential and then loosely by DFT, which in a few left the potential's cell as it was.", "The formation energy leaves out zero-point energy, which matters with so much hydrogen.", "The cohesive energy is relative to free atoms, and not to free molecules.", "An organic compound can lie far above the hull and still keep, since its bonds change only over high barriers.", "The groups are judged by their atoms' distances, and leave out bonds to metals.", "A label such as C1 counts that element's sites, in the structure's order.", "The formation energy is relative to graphite, H₂ molecules and orthorhombic S₈.", "Our list of phases has no other structure of this formula, so none was compared."], "caution": "Some of these results are doubtful; see the notes after them.", "values": {"formation_energy_eV_per_atom": 0.054, "energy_above_hull_meV_per_atom": 181, "cohesive_energy_eV_per_atom": 5.26, "band_gap_eV": 1.1, "gap_is_direct": true, "least_direct_gap_eV": 1.1, "density_g_per_cm3": 1.49, "volume_Å3_per_atom": 9.9, "magnetic_order": "none", "covalent_groups_of_non_metals_per_formula_unit": {"C36H26S4": 1}, "dimensions_of_bonding": 0, "is_polar": false, "nearest_neighbours_Å": {"C–H": 1.08, "C–C": 1.37, "C–S": 1.74}, "neighbours": {"C1": "3 H (2 at 1.09 and 1 at 1.10 Å) and 1 C at 1.50 Å", "C2, C4, C6, C7, C8, C9, C12, C14, C15 and C18": "1 H at 1.08 to 1.09 Å and 2 C at 1.37 to 1.41 Å (C–C–C 114 to 137°)", "C3, C10, C11 and C16": "2 C at 1.40 to 1.41 Å (122 to 127° apart) and 1 S at 1.74 to 1.75 Å", "C5, C13 and C17": "3 C at 1.39 to 1.50 Å", "H1, H2, H3, H4, H5, H6, H7, H8, H9, H10, H11, H12 and H13": "1 C at 1.08 to 1.10 Å", "S1 and S2": "2 C at 1.74 to 1.75 Å (93° apart)"}, "lowest_mixture_of_other_formulas": [{"formula": "CH4", "space_group": "I-43m", "share_of_atoms": 0.492, "formation_energy_eV_per_atom": -0.258, "structure_is_from": "the Materials Project"}, {"formula": "C", "share_of_atoms": 0.447}, {"formula": "S", "share_of_atoms": 0.061}], "energy_above_that_mixture_meV_per_atom": 181}, "structure": {"cell": {"a": 7.269, "b": 8.911, "c": 11.006, "alpha": 101.33, "beta": 95.06, "gamma": 108.63}, "sites": [["C", "2i", -0.0008, 0.2386, 0.0149], ["C", "2i", 0.0699, 0.4733, 0.713], ["C", "2i", 0.0859, 0.619, 0.385], ["C", "2i", 0.0935, 0.1583, 0.2131], ["C", "2i", 0.1301, 0.1836, 0.0952], ["C", "2i", 0.2227, 0.1166, 0.2899], ["C", "2i", 0.2328, 0.5592, 0.4249], ["C", "2i", 0.2403, 0.4586, 0.7681], ["C", "2i", 0.2961, 0.1582, 0.0535], ["C", "2i", 0.33, 0.3398, 0.7535], ["C", "2i", 0.3409, 0.8113, 0.5704], ["C", "2i", 0.3688, 0.6615, 0.5262], ["C", "2i", 0.391, 0.0957, 0.2493], ["C", "2i", 0.4294, 0.7724, 0.1992], ["C", "2i", 0.4238, 0.1146, 0.129], ["C", "2i", 0.4373, 0.0921, 0.7107], ["C", "2i", 0.4579, 0.9392, 0.6712], ["C", "2i", 0.4875, 0.6383, 0.1765], ["H", "2i", 0.0188, 0.8224, 0.0839], ["H", "2i", 0.0385, 0.8296, 0.7536], ["H", "2i", 0.0618, 0.3701, 0.0224], ["H", "2i", 0.0541, 0.5893, 0.7526], ["H", "2i", 0.1459, 0.7864, 0.9572], ["H", "2i", 0.1922, 0.1004, 0.382], ["H", "2i", 0.2316, 0.44, 0.3782], ["H", "2i", 0.2928, 0.7761, 0.1549], ["H", "2i", 0.3295, 0.5663, 0.8402], ["H", "2i", 0.3255, 0.1731, 0.9609], ["H", "2i", 0.4038, 0.5234, 0.1108], ["H", "2i", 0.4471, 0.9036, 0.9045], ["H", "2i", 0.4878, 0.6324, 0.57], ["S", "2i", 0.1314, 0.8125, 0.4796], ["S", "2i", 0.2388, 0.1445, 0.6553]], "relaxed_in": "r²SCAN+rVV10", "before_relaxation": {"source": "a measured one from the Crystallography Open Database", "space_group": "P-1", "cell": {"a": 7.262, "b": 9.148, "c": 11.131, "alpha": 102.64, "beta": 94.96, "gamma": 106.76}, "sites": [["C", "2i", 0.0002, 0.2365, 0.0165], ["C", "2i", 0.0738, 0.4694, 0.7067], ["C", "2i", 0.0833, 0.6214, 0.3883], ["C", "2i", 0.0922, 0.1565, 0.2112], ["C", "2i", 0.1345, 0.186, 0.0979], ["C", "2i", 0.2212, 0.1154, 0.288], ["C", "2i", 0.229, 0.5608, 0.4283], ["C", "2i", 0.2429, 0.4517, 0.7611], ["C", "2i", 0.307, 0.168, 0.0602], ["C", "2i", 0.3302, 0.3321, 0.7478], ["C", "2i", 0.3385, 0.8101, 0.5698], ["C", "2i", 0.3655, 0.662, 0.5277], ["C", "2i", 0.395, 0.1002, 0.2511], ["C", "2i", 0.4321, 0.7826, 0.2047], ["C", "2i", 0.4339, 0.1251, 0.1353], ["C", "2i", 0.4346, 0.0862, 0.707], ["C", "2i", 0.4549, 0.9357, 0.669], ["C", "2i", 0.4889, 0.6498, 0.1832], ["H", "2i", 0.0107, 0.8199, 0.0708], ["H", "2i", 0.0266, 0.8355, 0.7629], ["H", "2i", 0.053, 0.3505, 0.0257], ["H", "2i", 0.0612, 0.5693, 0.7435], ["H", "2i", 0.1289, 0.7882, 0.9582], ["H", "2i", 0.1902, 0.0976, 0.3659], ["H", "2i", 0.2326, 0.4584, 0.3898], ["H", "2i", 0.3137, 0.786, 0.1638], ["H", "2i", 0.3185, 0.544, 0.8231], ["H", "2i", 0.3376, 0.1853, 0.9821], ["H", "2i", 0.4123, 0.5532, 0.1263], ["H", "2i", 0.4503, 0.8876, 0.8926], ["H", "2i", 0.4691, 0.6343, 0.5648], ["S", "2i", 0.1308, 0.8135, 0.4788], ["S", "2i", 0.2383, 0.1408, 0.6521]]}}, "measured": ["Measured at 173 K: a = 7.262 Å, b = 9.148 Å, c = 11.131 Å, α = 102.64°, β = 94.96° and γ = 106.76° (Journal of Materials Chemistry C, 2013; COD 7233515). The relaxed volume is 4.2% smaller. In the measured cell, the relaxed fractional coordinates put every atom but H within 0.12 Å of its measured place, and every H within 0.28 Å. A measured place of H is often rough, above all where it was found with X-rays, which hardly see H and put it too near the atom that it is bonded to."], "notes_on_the_results": {"notes": ["DFT reaches this structure both by itself and after a learned potential has taken the relaxation's first steps. No distortion of lower symmetry was looked for, except any that an order of spins or orbitals brings, so the crystal may be unstable against one.", "The strongest bonds, judged by their lengths, form separate C₃₆H₂₆S₄ groups, and the shortest contact between those is H–H at 2.18 Å. Between atoms other than H it is C–C at 3.37 Å.", "No moments survive from a start with parallel spins.", "The band gap is direct, at the zone-boundary point k = (0, 0.5, −0.5). The conduction bands are as low at the zone-boundary point k = (0, 0.5, 0), to within 0.01 eV. Here k is in the reciprocal axes of the conventional cell.", "In our tests on crystals of molecules, so narrow a gap in r²SCAN+rVV10 was typically 25 to 40% narrower than HSE06's, which may itself be too narrow."]}, "run_times": {"relaxation_and_ground_state": ["The learned potential PET-MAD, first guess at the structure, which DFT may not use (66 atoms): 50 s on 4 vCPUs (AMD EPYC).", "r²SCAN+rVV10 single point, 2 runs (66 atoms, 18 k-points, spin-polarised): 18 to 24 s each on 16 vCPUs.", "r²SCAN+rVV10 relaxation, 5 runs (66 atoms): from 11 s (18 k-points, 2 steps) to 34 s (18 k-points, 13 steps) on 16 vCPUs (AMD EPYC), summing to 1.8 min.", "r²SCAN+rVV10 single point with band energies, 2 runs (66 atoms, 18 k-points): 13 s (bands at 15 k-points) and 26 s (bands at 77 k-points) on 16 vCPUs (AMD EPYC).", "Together these used 54 vCPU-minutes."]}}